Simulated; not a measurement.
{"formula": "BP", "crystal": "BP", "space_group": "F-43m", "property": "how much a point defect lowers the lattice thermal conductivity", "of": {"defect": "W on B's site", "site": "4a (0, 0, 0)", "charge": 1, "unpaired_electrons": 2, "guest's_distance_from_that_site_in_r²SCAN_Å": 0.0, "masses_amu": {"W": 183.8, "B": 10.8}, "1e20_per_cm3_as_percent_of_the_atoms": 0.12}, "series": ["Defects on B's site in BP, at a charge of +1, as scatterers of heat", "W on B's site in BP, at each charge, as a scatterer of heat", "W on B's site in different crystals, at a charge of +1, as a scatterer of heat"], "method": {"programs": "VASP 6.6.1 for the forces, phono3py 4.13 for three-phonon scattering and the Boltzmann equation, FourPhonon 1.3 for four-phonon scattering, and our own scripts for the sum over the three lowest branches, isotope scattering (by Tamura's formula), relaxations, force constants and T-matrix", "steps": ["The defect's spin and starting structure were taken from a separate search of ours in VASP, among several structures. By that search's energies in r²SCAN, set against HSE06's band edges, this is its stable charge for Fermi levels from 0 to 0.89 eV above the valence-band top, in a gap of 1.96 eV.", "It was relaxed in r²SCAN in supercells of 64 and 216 sites, and from r²SCAN's structure in HSE06 and in PBEsol in 64, each at that method's own lattice constants, in a uniform background charge, with its spin held. Since one k-point can distort a defect in the small supercell, r²SCAN relaxed it there with 4 symmetric ones, and the force that one alone then leaves was taken out of the other two methods' relaxations. Its distances and stretching constants are given for the large supercell in r²SCAN, and for the small one in the other two. ", "In each of those, force constants were calculated for the guest and its first neighbours, and for any far-moved or spin-bearing atoms and their neighbours, by moves of ±0.02 Å, with symmetry used for equivalent atoms. In r²SCAN's small supercell that was done for the nearest 17 atoms, out to about the second neighbours, and every method takes the outer ones' part from there. HSE06 and PBEsol take the change from the small supercell to the large one from r²SCAN. Further out, to about 9 Å, the change in the force constants comes from the defect's strain and the pure crystal's third-order constants.", "Each phonon's rate of scattering is the T-matrix's, which holds to all orders for one defect in an endless crystal (after Mingo and others, 2010). It's averaged over the defect's orientations, multiplied by the concentration, and added to the phonon's other rates. A rate that is given for a frequency is a weighted mean over the phonons within about 12% of it, each scaled to it as the fourth power (or within about 20% and as the square, for the pure crystal's). So near a sharp resonance it can be far from the rate at that very frequency. Mass and bonds interfere, so their separate parts don't add up to the whole. A resonance here is a frequency at which one scattering channel's phase shift rises through an odd multiple of π/2, where that channel scatters as strongly as it can. It may be sharp or very broad, and is counted only if the shift goes on by at least 0.1π before it falls back. The shifts are found with the crystal's spectrum smoothed over about 0.2% of its highest frequency, so a resonance that needs a sharper feature of that spectrum, such as a flat band's edge, isn't counted. In 200 tests on coarser grids of frequencies and wavevectors, 96% gave the same result within 3%. In the others the lowest resonance moved by up to 60%, or was found on only one grid.", "The pure crystal was relaxed in each method, at 0 K and with no thermal expansion. HSE06's was relaxed in r²SCAN with the hybrid's change in the forces and stress added, as found in a supercell of 64 atoms.", "Its harmonic force constants come from moving each atom by ±0.02 Å, in r²SCAN in a supercell of 216 atoms. HSE06's and PBEsol's are those, plus the method's own difference from r²SCAN in 64 atoms. Each supercell has one k-point, away from Γ, and a cutoff of 420 eV. The dipoles' long-range part has VASP's Born charges in PBEsol, and the electronic permittivity in r²SCAN from our DFT code.", "Its third- and fourth-order constants were fitted to the forces in small, randomly shaken supercells, in r²SCAN and in PBEsol. HSE06 has no fit of its own. It takes r²SCAN's, with the third order multiplied by 1.04, the ratio of the two methods' cubic forces in one shaken supercell.", "The conductivity is the lattice's alone, with three-phonon, four-phonon and natural isotope scattering, and is a mean over directions unless one is named. Relaxation times were summed over a mesh of 29,791 wavevectors, except in the three lowest branches, which our own script summed over 6,000 distinct ones that crowd towards Γ. There the three- and four-phonon rates are interpolated, with the three-phonon ones near Γ calculated on meshes two and four times as fine. For longer waves than were calculated, both are taken to fall as the square of the frequency. What the full solution of the Boltzmann equation adds to the relaxation times' result was taken from a mesh of 9,261 wavevectors, and the tunnelling between branches was added."], "known_error": "This method missed our pass mark against measurements at 300 K. For 11 impurities that give few free carriers, r²SCAN's added thermal resistivity is typically off by a factor of 1.6, either way, where the mark was 1.5. The worst three are off by 2.5 to 3, and the conductivity itself typically by 22%. Of 21 pairs of their samples that differ clearly, 15 are in the right order. A twelfth impurity gave no result. It's much worse for dopants that give free carriers. For five in Si, 3C-SiC and GaN, the measured added resistivity is typically four times r²SCAN's, and can be far more, probably because the carriers' own scattering is left out. So these values aren't those of a crystal with that many free carriers. The change in the force constants is cut off beyond the nearest atoms, in every method alike. Against r²SCAN's own forces for a frozen sound wave, on ten dopants, that put the bonds' part of the scattering off by about 10% in the middle of the acoustic band, and by a typical factor of 1.5 (2.7 at worst) at the lowest frequencies tested, either way. Against published calculations of 12 defects, r²SCAN's added resistivity is within 40% for nine. For three shallow dopants it's about two to four times smaller than theirs, which we haven't explained."}, "results": {"r²SCAN": {"mean_conductivity_at_300_K_without_free_carriers_W_per_m_K": {"pure": 452, "1e17 per cm³": 446, "1e18 per cm³": 412, "1e19 per cm³": 286, "1e20 per cm³": 107, "1e21 per cm³": 27.5}, "defects_per_cm3_that_lower_it_by": {"a tenth": 1.2e+18, "half": 2.1e+19}, "with_1e20_defects_per_cm3": {"fall_at_300_K_percent": 76, "added_thermal_resistivity_at_300_K_m_K_per_kW": 7.1, "conductivity_at_300_K_with_part_of_the_scattering_W_per_m_K": {"the change of mass alone": 123, "the change of the bonds alone": 175}, "other_conductivities_W_per_m_K": {"at 200 K": {"pure": 903, "with_defects": 142}, "at 400 K": {"pure": 297, "with_defects": 89.3}, "at 600 K": {"pure": 177, "with_defects": 69.3}, "with boundaries that limit free paths to 20 nm, at 300 K": {"pure": 34.1, "with_defects": 24.7}, "with boundaries that limit free paths to 100 nm, at 300 K": {"pure": 105, "with_defects": 50.0}, "with boundaries that limit free paths to 1000 nm, at 300 K": {"pure": 272, "with_defects": 73.2}}, "below_which_half_of_the_heat_is_carried_by_relaxation_times_at_300_K": {"frequency_THz": {"pure": 5.7}, "free_path_nm": {"pure": 540}}, "mean_scattering_rates_of_phonons_at_300_K_per_ns": {"1.5 THz": {"by_the_defects": 2.2, "by_their_mass_alone": 1.5, "by_their_bonds_alone": 0.14, "in_the_pure_crystal": 2.3}, "2 THz": {"by_the_defects": 15, "by_their_mass_alone": 6.7, "by_their_bonds_alone": 0.45, "in_the_pure_crystal": 4.8}, "3 THz": {"by_the_defects": 880, "by_their_mass_alone": 150, "by_their_bonds_alone": 2.6, "in_the_pure_crystal": 7.2}, "4 THz": {"by_the_defects": 64, "by_their_mass_alone": 670, "by_their_bonds_alone": 9.9, "in_the_pure_crystal": 6.8}, "6 THz": {"by_the_defects": 100, "by_their_mass_alone": 78, "by_their_bonds_alone": 220, "in_the_pure_crystal": 15}, "8 THz": {"by_the_defects": 170, "by_their_mass_alone": 69, "by_their_bonds_alone": 190, "in_the_pure_crystal": 36}}}, "lowest_resonance": {"frequency_THz": 2.8}, "the_guest's_neighbours": [{"to": "4 P", "distance_Å": 2.26, "stretching_constant_eV_per_Å2": 18.8}], "B's_neighbours_in_the_pure_crystal": [{"to": "4 P", "distance_Å": 1.96, "stretching_constant_eV_per_Å2": 9.3}], "principal_stiffnesses_against_moving_that_atom_alone_eV_per_Å2": {"W": [27.0, 27.0, 27.0], "B in the pure crystal": [19.9, 19.9, 19.9]}}, "HSE06": {"mean_conductivity_at_300_K_without_free_carriers_W_per_m_K": {"pure": 513, "1e17 per cm³": 505, "1e18 per cm³": 467, "1e19 per cm³": 317, "1e20 per cm³": 114, "1e21 per cm³": 29.2}, "defects_per_cm3_that_lower_it_by": {"a tenth": 1.1e+18, "half": 1.9e+19}, "with_1e20_defects_per_cm3": {"fall_at_300_K_percent": 78, "added_thermal_resistivity_at_300_K_m_K_per_kW": 6.8, "conductivity_at_300_K_with_part_of_the_scattering_W_per_m_K": {"the change of mass alone": 133, "the change of the bonds alone": 180}, "other_conductivities_W_per_m_K": {"at 200 K": {"pure": 1010, "with_defects": 150}, "at 400 K": {"pure": 339, "with_defects": 95.6}, "at 600 K": {"pure": 202, "with_defects": 74.8}, "with boundaries that limit free paths to 20 nm, at 300 K": {"pure": 35.3, "with_defects": 25.3}, "with boundaries that limit free paths to 100 nm, at 300 K": {"pure": 112, "with_defects": 51.8}, "with boundaries that limit free paths to 1000 nm, at 300 K": {"pure": 305, "with_defects": 76.5}}, "below_which_half_of_the_heat_is_carried_by_relaxation_times_at_300_K": {"frequency_THz": {"pure": 5.9}, "free_path_nm": {"pure": 550}}, "mean_scattering_rates_of_phonons_at_300_K_per_ns": {"1.5 THz": {"by_the_defects": 2.4, "by_their_mass_alone": 1.5, "by_their_bonds_alone": 0.16, "in_the_pure_crystal": 2.2}, "2 THz": {"by_the_defects": 19, "by_their_mass_alone": 6.5, "by_their_bonds_alone": 0.52, "in_the_pure_crystal": 4.2}, "3 THz": {"by_the_defects": 440, "by_their_mass_alone": 140, "by_their_bonds_alone": 3.0, "in_the_pure_crystal": 6.2}, "4 THz": {"by_the_defects": 51, "by_their_mass_alone": 690, "by_their_bonds_alone": 12, "in_the_pure_crystal": 6.6}, "6 THz": {"by_the_defects": 110, "by_their_mass_alone": 79, "by_their_bonds_alone": 270, "in_the_pure_crystal": 12}, "8 THz": {"by_the_defects": 180, "by_their_mass_alone": 70, "by_their_bonds_alone": 190, "in_the_pure_crystal": 32}}}, "lowest_resonance": {"frequency_THz": 2.7}, "the_guest's_neighbours": [{"to": "4 P", "distance_Å": 2.26, "stretching_constant_eV_per_Å2": 19.7}], "B's_neighbours_in_the_pure_crystal": [{"to": "4 P", "distance_Å": 1.96, "stretching_constant_eV_per_Å2": 10.1}], "principal_stiffnesses_against_moving_that_atom_alone_eV_per_Å2": {"W": [26.9, 26.9, 26.9], "B in the pure crystal": [21.0, 21.0, 21.0]}}, "PBEsol": {"mean_conductivity_at_300_K_without_free_carriers_W_per_m_K": {"pure": 475, "1e17 per cm³": 468, "1e18 per cm³": 432, "1e19 per cm³": 295, "1e20 per cm³": 108, "1e21 per cm³": 27.9}, "defects_per_cm3_that_lower_it_by": {"a tenth": 1.2e+18, "half": 1.9e+19}, "with_1e20_defects_per_cm3": {"fall_at_300_K_percent": 77, "added_thermal_resistivity_at_300_K_m_K_per_kW": 7.1, "conductivity_at_300_K_with_part_of_the_scattering_W_per_m_K": {"the change of mass alone": 124, "the change of the bonds alone": 166}, "other_conductivities_W_per_m_K": {"at 200 K": {"pure": 938, "with_defects": 144}, "at 400 K": {"pure": 314, "with_defects": 89.7}, "at 600 K": {"pure": 187, "with_defects": 69.6}, "with boundaries that limit free paths to 20 nm, at 300 K": {"pure": 33.5, "with_defects": 24.1}, "with boundaries that limit free paths to 100 nm, at 300 K": {"pure": 104, "with_defects": 49.0}, "with boundaries that limit free paths to 1000 nm, at 300 K": {"pure": 280, "with_defects": 72.4}}, "below_which_half_of_the_heat_is_carried_by_relaxation_times_at_300_K": {"frequency_THz": {"pure": 5.5}, "free_path_nm": {"pure": 600}}, "mean_scattering_rates_of_phonons_at_300_K_per_ns": {"1.5 THz": {"by_the_defects": 3.1, "by_their_mass_alone": 1.7, "by_their_bonds_alone": 0.19, "in_the_pure_crystal": 2.5}, "2 THz": {"by_the_defects": 34, "by_their_mass_alone": 7.9, "by_their_bonds_alone": 0.64, "in_the_pure_crystal": 4.5}, "3 THz": {"by_the_defects": 130, "by_their_mass_alone": 220, "by_their_bonds_alone": 3.8, "in_the_pure_crystal": 5.9}, "4 THz": {"by_the_defects": 43, "by_their_mass_alone": 470, "by_their_bonds_alone": 17, "in_the_pure_crystal": 6.4}, "6 THz": {"by_the_defects": 160, "by_their_mass_alone": 66, "by_their_bonds_alone": 230, "in_the_pure_crystal": 13}, "8 THz": {"by_the_defects": 160, "by_their_mass_alone": 66, "by_their_bonds_alone": 170, "in_the_pure_crystal": 41}}}, "lowest_resonance": {"frequency_THz": 2.5}, "the_guest's_neighbours": [{"to": "4 P", "distance_Å": 2.26, "stretching_constant_eV_per_Å2": 18.9}], "B's_neighbours_in_the_pure_crystal": [{"to": "4 P", "distance_Å": 1.96, "stretching_constant_eV_per_Å2": 9.5}], "principal_stiffnesses_against_moving_that_atom_alone_eV_per_Å2": {"W": [25.8, 25.8, 25.8], "B in the pure crystal": [19.6, 19.6, 19.6]}}}, "agreement": "At 300 K, 1e20 of these defects per cm³ lower the mean conductivity by 76% in r²SCAN, 78% in HSE06 and 77% in PBEsol. So the methods agree closely on the added resistivity, whose largest value is 1.05 times the smallest. Beside that of the B that it replaces, the guest's mean stiffness is 36% higher in r²SCAN, 28% higher in HSE06 and 32% higher in PBEsol. In every method the change of mass alone scatters more than that of the bonds. The lowest resonance is at 2.8 THz in r²SCAN, 2.7 THz in HSE06 and 2.5 THz in PBEsol.", "structure": {"host": {"cell_in_Å": {"r²SCAN": {"a": 4.532}, "HSE06": {"a": 4.516}, "PBEsol": {"a": 4.521}}, "sites_in_r²SCAN": [["B", "4a", 0.0, 0.0, 0.0], ["P", "4c", 0.25, 0.25, 0.25]], "starting_structure": "a measured one from the Crystallography Open Database"}, "the_guest's_place_in_r²SCAN_as_fractions_of_the_cell": [0.0, 0.0, 0.0], "nearby_atoms_in_r²SCAN_in_Å_from_the_guest_with_x_along_a_and_y_in_the_plane_of_a_and_b": [["W", 0.0, 0.0, 0.0], ["P", 1.31, 1.31, 1.31], ["P", -1.31, 1.31, -1.31], ["P", 1.31, -1.31, -1.31], ["P", -1.31, -1.31, 1.31], ["B", 2.32, 2.32, -0.01], ["B", -2.32, -2.32, -0.01], ["B", -2.32, -0.01, -2.32], ["B", 0.01, 2.32, -2.32], ["B", 2.32, -0.01, 2.32], ["B", 0.01, -2.32, 2.32], ["B", 2.32, -2.32, 0.01], ["B", -0.01, -2.32, -2.32], ["B", 2.32, 0.01, -2.32], ["B", -2.32, 2.32, 0.01], ["B", -2.32, 0.01, 2.32], ["B", -0.01, 2.32, 2.32]]}, "notes": {"on all the methods": ["These values are for this defect alone, spread at random, with no clusters or precipitates. The higher concentrations may be far more than the crystal can dissolve.", "A charged defect comes with free carriers or with other defects that balance its charge, and their own scattering is left out, as is any heat that carriers conduct. For a shallow dopant, the free carriers can scatter more than the dopant does.", "Scattering by the defect's spin, or by its hopping between equivalent distortions, is left out.", "Spin–orbit coupling is left out.", "In r²SCAN, the added resistivity at 1e20 per cm³ changes by 0.41% without the finest mesh of wavevectors, by relaxation times, and by 1.2% if the second neighbours' own force constants come from the strain alone.", "In the small supercell, one k-point leaves a force of up to 0.35 eV/Å in r²SCAN on the structure that was relaxed with several. So the defect feels its periodic images strongly there, and the other methods' differences from r²SCAN are less sure.", "The pure crystal's own force constants and scattering rates were calculated once beforehand, in 77 core-hours, which the runs below leave out.", "VASP prints its BRMIX warning once in a charged cell's first, rough run, since that starts from neutral atoms' density. That one is harmless."], "on r²SCAN": ["Left free, it lost some of the symmetry of r²SCAN's structure in the small supercell, but gained only 2 meV by that. The single k-point lacks that symmetry too and is the likely cause, so it was relaxed again with the symmetry held, and that is the structure used."]}, "run_times": ["r²SCAN relaxation in VASP, 3 runs (64 to 216 atoms): 445 to 910 s each on 32 vCPUs (AMD EPYC, Intel Xeon).", "r²SCAN relaxation in VASP (64 atoms): 61 s on 16 vCPUs (AMD EPYC).", "r²SCAN force constants in VASP (64 atoms): 538 s on 16 vCPUs (AMD EPYC).", "the change in the force constants, and the supercell's stability, 4 runs: 2 s each on 4 vCPUs (AMD EPYC, Intel Xeon).", "r²SCAN force constants in VASP, 2 runs (216 atoms): 1,137 to 1,158 s each on 32 vCPUs (AMD EPYC).", "the change in the force constants, matched between the supercells, 3 runs: 1 to 2 s each on 4 vCPUs (Intel Xeon).", "the T-matrix, and the Boltzmann equation in phono3py, 3 runs: 315 to 532 s each on 16 vCPUs (AMD EPYC, Intel Xeon).", "the scattering's phase shifts, for any resonances, 3 runs: 67 to 77 s each on 16 vCPUs (Intel Xeon).", "HSE06 relaxation in VASP (64 atoms): 337 s on 16 vCPUs (AMD EPYC).", "HSE06 single point, with the orbitals' phases, in VASP (64 atoms): 196 s on 16 vCPUs (AMD EPYC).", "HSE06 force constants in VASP (64 atoms): 1,721 s on 16 vCPUs (AMD EPYC).", "PBEsol relaxation in VASP (64 atoms): 87 s on 16 vCPUs (AMD EPYC).", "PBEsol force constants in VASP (64 atoms): 260 s on 16 vCPUs (AMD EPYC)."]}